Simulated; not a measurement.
{"formula": "BaRhPt", "space_group": "Imma", "property": "relaxed structure and formation energy", "method": {"name": "r²SCAN", "program": "our DFT code", "known_error": "On alloys and other crystals with few anions or none in our tests, it missed measured formation enthalpies by 0.05 eV per atom and volumes by 1.5% on average. Its competing phases and elements may have used any of our builds. Put on one zero, their energies agreed within 0.13 meV per atom in nine of ten, but about one magnetic run in fifty ended in another state."}, "notes": ["A learned potential took the relaxation's first steps, and DFT finished it. No distortion of lower symmetry was looked for, except any that an order of spins or orbitals brings, so the crystal may be unstable against one.", "The values with spin–orbit coupling rest on a further run, with no atom moved. All the others leave it out. In our tests on six compounds, our DFT code and VASP differed by 0.01 eV per atom on average in the coupling's effect on the formation energy.", "The hull is built from a list of measured and predicted phases of these elements, in the same method. Most of those were relaxed by a learned potential and then loosely by DFT, which in a few left the potential's cell as it was.", "In our tests the cohesive energies of 22 transition metals missed by 0.4 eV per atom on average, and a compound carries its elements' errors in proportion.", "The states at the Fermi level are averaged over about 0.1 eV.", "The formation energy is relative to bcc Ba, fcc Rh and fcc Pt.", "Our list of phases has no other structure of this formula, so none was compared."], "structure": {"cell": {"a": 5.556, "b": 5.613, "c": 7.935}, "sites": [["Ba", "4e", 0, 0.25, 0.626], ["Rh", "4a", 0, 0, 0], ["Pt", "4c", 0.25, 0.25, 0.25]], "relaxed_in": "r²SCAN", "before_relaxation": {"source": "a calculated one from the Alexandria database", "space_group": "Imma", "cell": {"a": 5.638, "b": 5.674, "c": 8.006}, "sites": [["Ba", "4e", 0, 0.25, 0.6259], ["Rh", "4a", 0, 0, 0], ["Pt", "4c", 0.25, 0.25, 0.25]]}}, "values": {"formation_energy_eV_per_atom": -0.564, "energy_above_hull_meV_per_atom": 32, "cohesive_energy_eV_per_atom": 4.95, "band_gap_eV": 0.0, "states_at_fermi_level_per_eV_per_atom": 0.49, "unenhanced_sommerfeld_coefficient_mJ_per_K2_per_mol_of_atoms": 1.15, "density_g_per_cm3": 11.68, "volume_Å3_per_atom": 20.62, "magnetic_order": "none", "formation_energy_with_spin_orbit_eV_per_atom": -0.541, "band_gap_with_spin_orbit_eV": 0.0, "states_at_fermi_level_with_spin_orbit_per_eV_per_atom": 0.52, "dimensions_of_bonding": 3, "is_polar": false, "nearest_neighbours_Å": {"Pt–Pt": 2.78, "Rh–Pt": 2.8, "Ba–Rh": 3.27}, "neighbours": {"Ba": "6 Rh (4 at 3.27 and 2 at 3.28 Å), 6 Pt (4 at 3.28 and 2 at 3.29 Å) and 4 Ba (2 at 3.40 and 2 at 3.45 Å)", "Rh": "4 Pt at 2.80 Å, 2 Rh at 2.81 Å and 6 Ba (4 at 3.27 and 2 at 3.28 Å) [icosahedron]", "Pt": "2 Pt at 2.78 Å, 4 Rh at 2.80 Å and 6 Ba (4 at 3.28 and 2 at 3.29 Å) [icosahedron]"}, "lowest_mixture_of_other_formulas": [{"formula": "BaPt", "space_group": "P6_3/mmc", "share_of_atoms": 0.667, "formation_energy_eV_per_atom": -0.893, "structure_is_from": "the Materials Project"}, {"formula": "Rh", "share_of_atoms": 0.333}], "energy_above_that_mixture_meV_per_atom": 32}, "notes_on_the_results": {"notes": ["No lower state came from starting with parallel or opposed spins."]}, "run_times": {"relaxation_and_ground_state": ["The learned potential PET-MAD, first guess at the structure, which DFT may not use (6 atoms): 9 s on 4 vCPUs (AMD EPYC).", "Our DFT code, r²SCAN single point, 10 runs: from 11 s (6 atoms, 300 k-points, light settings) to 38 s (12 atoms, 150 k-points, spin-polarised, light settings) on 4 vCPUs (Intel Xeon), summing to 3.5 min.", "Our DFT code, r²SCAN single point, 2 runs (12 atoms, 192 k-points, spin-polarised, light settings): 14 to 25 s each on 16 vCPUs.", "Our DFT code, r²SCAN relaxation (6 atoms, 300 k-points, 5 steps): 25 s on 4 vCPUs (Intel Xeon).", "Our DFT code, r²SCAN relaxation (6 atoms, 9×9×9 k-mesh, 4 steps): 7 s on 16 vCPUs (Intel Xeon).", "Our DFT code, r²SCAN single point with band energies (6 atoms, 7×7×7 k-mesh, bands at 280 k-points): 6 s on 16 vCPUs (AMD EPYC).", "Our DFT code, r²SCAN single point with density of states (6 atoms, 180 k-points, 1,440-point k-mesh for the density of states): 24 s on 4 vCPUs (Intel Xeon).", "Our DFT code, r²SCAN+SOC single point with density of states (6 atoms, 180 k-points, 1,440-point k-mesh for the density of states): 14 s on 16 vCPUs (AMD EPYC).", "Together these used 35 vCPU-minutes."]}}